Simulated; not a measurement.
{"formula": "Ca3Ga3TaSi2O14", "space_group": "P321", "property": "surface energy and band edges", "of": {"face": "(1 1 -2 0)", "terminations": ["2 Ca, with 2 O at 0.22 Å beneath it as cut", "Ga, with 2 O at 0.50 Å beneath it as cut"]}, "method": {"name": "r²SCAN on a slab, with HSE06 for the band edges that are marked so", "program": "dft", "known_error": "We haven't tested such a face's values against measurement."}, "notes": ["The surface stress is rough: in our test on one face of a metal, it went from 0.8 to 1.9 N/m with the mesh and the thickness.", "The cut breaks 11.4 Ca–O (2.35 to 2.87 Å) and 5.7 Ga–O (1.83 to 1.86 Å) bonds per nm², for the two new faces together.", "The slab's two sides differ, so its energy and stress are their means, and any pair of numbers is in the order of the terminations.", "The slab is bare and stoichiometric. A learned potential (PET-OMat) chose its cut and starting positions, from which r²SCAN relaxed it, with its middle held. A reconstruction may have been missed.", "The values leave out spin–orbit coupling.", "The remaining notes are on the crystal's structure and ground state.", "In a wide-gap oxide of Ti, V, Nb, Ta, Mo or W, the gap in r²SCAN is typically 0 to 15% below the measured edge of absorption, by our tests."], "caution": "Some of these results are doubtful; see the notes after them.", "structure": {"cell": {"a": 8.105, "c": 4.978}, "sites": [["Ca", "3e", 0.4235, 0, 0], ["Ga", "3f", 0.7448, 0, 0.5], ["Ta", "1a", 0, 0, 0], ["Si", "2d", "1/3", "2/3", 0.5511], ["O", "2d", "1/3", "2/3", 0.2304], ["O", "6g", 0.0846, 0.2252, 0.2361], ["O", "6g", 0.1554, 0.679, 0.6903]], "relaxed_in": "r²SCAN", "starting_structure": "a measured one from the Crystallography Open Database", "slab": {"atoms": 115, "thickness_A": 20.3, "surface_cell": {"a": 4.98, "b": 14.04, "gamma": 90.0}}}, "values": {"mean_surface_energy_J_per_m2": 1.41, "ionisation_energy_eV": null, "electron_affinity_eV": null, "mean_tensile_surface_stress_averaged_over_directions_N_per_m": -0.4, "outer_atoms_move_out_from_slab_middle_A": [{"Ca": -0.44}, {"Ga": -0.38}]}, "ground_state": {"method": "r²SCAN", "program": "dft", "energy_above_hull_meV_per_atom": 4, "magnetic_order": "none"}, "notes_on_the_results": {"notes": ["Once relaxed, the slab seems to have an electric field inside, which tilts its levels from one face to the other. So its levels are unreliable, and aren't given as values.", "Relaxing forms new Ga–O bonds of 1.96 Å in place of severed ones.", "The slab has no gap, because its faces have states of their own or charge passes between them. Moments or a larger reconstruction could open a gap and lower the energy."]}, "run_times": {"this_property": ["The learned potential PET-OMat, first guess at the structure, which DFT may not use (23 atoms): 11 s on 4 vCPUs (AMD EPYC).", "The learned potential PET-OMat, screening and relaxations of candidate slabs, 5 runs (at most 128 atoms): from 2.2 min (1 face) to 8.9 min (13 faces) on 16 vCPUs, summing to 20 min.", "r²SCAN relaxation in a fixed cell (46 atoms, 8 k-points, cell with vacuum, 7 steps): 1.7 min on 4 vCPUs (Intel Xeon 6975P-C).", "r²SCAN single point, 3 runs: from 28 s (23 atoms, 72 k-points) to 80 s (23 atoms, 60 k-points) on 4 vCPUs, summing to 2.8 min.", "r²SCAN relaxation in a fixed cell, 4 runs (cell with vacuum): from 66 s (69 atoms, 8 k-points, 7 steps) to 17 min (115 atoms, 24 k-points, 8 steps) on 16 vCPUs (Intel Xeon), summing to 25 min.", "r²SCAN single point, 20 runs: from 49 s (69 atoms, 10 k-points, cell with vacuum) to 16 min (115 atoms, 44 k-points, cell with vacuum) on 16 vCPUs (Intel Xeon), summing to 1.9 h.", "r²SCAN single point, 4 runs: from 21 s (23 atoms, 60 k-points) to 70 s (46 atoms, 6 k-points, cell with vacuum) on 4 vCPUs (Intel Xeon), summing to 2.7 min.", "r²SCAN single point with band energies (69 atoms, 15 k-points, bands at 22 k-points, cell with vacuum): 2.1 min on 16 vCPUs (Intel Xeon).", "r²SCAN single point with band energies, 2 runs (23 atoms, 36 k-points, bands at 1 k-point): 24 s each on 4 vCPUs (Intel Xeon).", "HSE06 single point with band energies (23 atoms, 36 k-points, bands at 5 k-points): 36 s on 16 vCPUs (AMD EPYC).", "HSE06 single point, 2 runs (cell with vacuum): 87 s (46 atoms, 6 k-points) and 5.2 min (69 atoms, 10 k-points) on 16 vCPUs (Intel Xeon).", "Together these used 45 vCPU-hours.", "These runs were for 7 cuts of its faces together."]}}